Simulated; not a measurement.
{"formula": "Na2Sb2(C2O4)F6", "space_group": "C2/c", "property": "Seebeck coefficient against doping and temperature", "of": {"carriers": "electrons"}, "method": {"name": "Boltzmann equation at a constant relaxation time, on HSE06's bands with spin–orbit coupling, as our own script fitted them to its levels and r²SCAN's", "program": "The DFT code and BoltzTraP2 26.3.1", "known_error": "In our only tests with gaps over 1 eV in r²SCAN, on three oxides and TiCoSb, whose gaps reach 2.2 eV, it fell short of all 14 measured coefficients, typically by a third. Our checks add no k-points between the lines that a note describes, so a value can occasionally be off by several times what they show, above all where many bands cross near an edge, as in a supercell."}, "notes": ["Each mass is that of one parabolic band with as many electrons and the same conductivity or Seebeck coefficient.", "While one sign of carrier conducts, the coefficient depends on how the relaxation time changes with energy, and not on its length. The second set of values has scattering in proportion to the density of states, which in doped crystals missed measurements by more, nearly always falling short, and sometimes had the wrong sign.", "The highest power factor is sought among the dopings of 10¹⁷ to 10²¹ per cm³ that give the coefficient the carriers' own sign, and leave the Fermi level within 0.5 eV of the gap.", "Doping only moves the Fermi level in the static crystal's bands, which is crude at 10²¹ per cm³. Phonon drag and polarons are left out, and whether the crystal can be so doped or so heated isn't calculated.", "The remaining notes are on the crystal's structure and ground state.", "The gap in r²SCAN is typically 20 to 30% too narrow, by our tests."], "caution": "Some of these results are doubtful; see the notes after them.", "values": {"net_doping_per_cm3": [1e+18, 1e+19, 1e+20, 1e+21], "seebeck_coefficient_microvolt_per_K": {"300 K": [-717, -518, -321, -133], "600 K": [-769, -571, -372, -172], "900 K": [-784, -585, -386, -183]}, "seebeck_coefficient_with_scattering_by_density_of_states_microvolt_per_K": {"300 K": [-684, -486, -288, -100], "600 K": [-760, -562, -364, -171], "900 K": [-787, -589, -391, -192]}, "seebeck_coefficient_by_axis_microvolt_per_K": {"best conducting": {"300 K": [-727, -529, -332, -148], "600 K": [-783, -585, -386, -186], "900 K": [-794, -596, -397, -193]}, "second": {"300 K": [-701, -502, -304, -109], "600 K": [-747, -548, -350, -147], "900 K": [-764, -566, -367, -162]}, "third": {"300 K": [-749, -550, -352, -150], "600 K": [-763, -565, -365, -156], "900 K": [-767, -568, -369, -160]}}, "conductivity_over_relaxation_time_1e18_per_ohm_m_s": {"300 K": [0.0034, 0.034, 0.33, 2.8], "600 K": [0.0023, 0.023, 0.23, 2.0], "900 K": [0.0017, 0.017, 0.17, 1.6]}, "conductivity_over_relaxation_time_by_axis_1e18_per_ohm_m_s": {"best conducting": {"300 K": [0.0055, 0.055, 0.54, 4.8], "600 K": [0.0042, 0.042, 0.41, 3.8], "900 K": [0.0033, 0.033, 0.33, 3.1]}, "second": {"300 K": [0.0043, 0.043, 0.42, 3.3], "600 K": [0.0025, 0.025, 0.24, 2.0], "900 K": [0.0017, 0.017, 0.17, 1.4]}, "third": {"300 K": [0.00027, 0.0027, 0.027, 0.28], "600 K": [0.0002, 0.002, 0.02, 0.18], "900 K": [0.00014, 0.0014, 0.014, 0.13]}}, "fermi_level_above_the_conduction_band_bottom_eV": {"300 K": [-0.16, -0.1, -0.04, 0.03], "600 K": [-0.38, -0.26, -0.14, -0.01], "900 K": [-0.6, -0.42, -0.24, -0.05]}, "conductivity_mass_in_electron_masses": {"300 K": [8.4, 8.4, 8.5, 10], "600 K": [12, 12, 13, 14], "900 K": [16, 16, 16, 18]}, "seebeck_mass_in_electron_masses": {"300 K": [5.6, 5.6, 5.6, 5.1], "600 K": [4.2, 4.2, 4.2, 3.8], "900 K": [3.2, 3.2, 3.1, 2.7]}, "highest_power_factor_over_relaxation_time_1e10_W_per_m_K2_s": {"300 K": 5.4, "600 K": 6.1, "900 K": 5.2}, "doping_at_that_power_factor_per_cm3": {"300 K": 6e+20, "600 K": 8e+20, "900 K": 8e+20}, "seebeck_coefficient_at_that_power_factor_microvolt_per_K": {"300 K": -177, "600 K": -193, "900 K": -200}, "gap_of_these_bands_eV": 4.63}, "structure": {"cell": {"a": 17.191, "b": 6.349, "c": 8.217, "beta": 97.93}, "sites": [["Na", "8f", 0.2094, 0.1151, 0.3225], ["Sb", "8f", 0.1055, 0.3772, 0.8901], ["C", "8f", 0.0322, 0.0729, 0.4719], ["O", "8f", 0.0288, 0.2641, 0.5045], ["O", "8f", 0.0833, 0.0131, 0.897], ["F", "8f", 0.1335, 0.3079, 0.1223], ["F", "8f", 0.1925, 0.411, 0.4564], ["F", "8f", 0.1966, 0.2338, 0.8116]], "relaxed_in": "r²SCAN", "starting_structure": "a measured one from the Crystallography Open Database"}, "ground_state": {"method": "r²SCAN", "program": "dft", "energy_above_hull_meV_per_atom": 29, "magnetic_order": "none"}, "notes_on_the_results": {"notes": ["The electrons are so heavy that they may hop rather than move in bands, which the calculation assumes.", "The bands are r²SCAN's, corrected by a fit to HSE06's own levels at 36 k-points. Near the edges the fit misses a point that is left out of it by about 2 meV, on average.", "The bands have a gap of 4.63 eV, against a gap of 3.47 eV in r²SCAN with spin–orbit coupling.", "Within 0.3 eV of their bottom, the conduction bands have minima at the zone-boundary point k = (1, 0, 0) (one valley) and at the zone-boundary point k = (1, 0, 0) (one valley, 0.07 eV higher). Here k is in the reciprocal axes of the conventional cell. Valleys with a barrier of under 15 meV between them count as one. Where two bands cross, the interpolation can make the crossing look like a valley.", "The sums count the calculated bands' states within 1.2 eV of the band edges, with BoltzTraP2's limit on the Fermi function's argument (fd._FD_XMAX) set to 60. For the second set, our script finds the mean squared velocity at each energy in bins of 0.005 meV, on up to eight randomly shifted k-meshes.", "BoltzTraP2 interpolated the bands from 420 k-points that symmetry leaves distinct, and misses further points near the edges by about 1 meV. The crystal's lattice planes lie up to 8.5 Å apart, so each k-point near a band edge was put on a line of 16 across the zone, at right angles to those planes. As a check, the sums were repeated with lines of half as many, and with a Fourier series that is smoother from one line to the next, each time with other random shifts. That changes the given tables of Seebeck coefficients and conductivities by 1% or less, with a coefficient's size taken as at least 86 μV/K and at most 500.", "The values without an axis are for grains of all orientations side by side. In so low a symmetry the axes are the conductivity's principal ones, which are found anew at each doping and temperature. It can conduct under 5% as well along the third as it does at best, so the coefficient there is of little use."]}, "run_times": {"this_property": ["r²SCAN+SOC single point with band energies, 4 runs (32 atoms, 24 k-points): from 18 s (bands at 6 k-points) to 65 s (bands at 31 k-points) on 16 vCPUs, summing to 2.4 min.", "Gaussian-process model of a hybrid's correction to the bands, 3 runs: 1 to 2 s each on 4 vCPUs (Intel Xeon), summing to 4 s.", "HSE06+SOC single point with band energies, 5 runs (32 atoms, 10 k-points, bands at 6 k-points, light settings): 64 s to 2.4 min each on 32 vCPUs, summing to 7.5 min.", "r²SCAN+SOC single point with band energies, 6 runs (32 atoms, 24 k-points): from 87 s (bands at 58 k-points) to 4.8 min (bands at 57 k-points) on 16 vCPUs (Intel Xeon), summing to 18 min.", "BoltzTraP2, band interpolation and Boltzmann transport, 3 runs (32 atoms, 8 bands): from 13 s (214 irreducible k-points) to 15 s (420 irreducible k-points) on 4 vCPUs (AMD EPYC), summing to 42 s.", "BoltzTraP2, band interpolation and search for valleys (32 atoms, 8 bands, 82 irreducible k-points): 3 s on 4 vCPUs (AMD EPYC).", "Together these used 9.5 vCPU-hours."]}}